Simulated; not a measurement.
{"property": "hyperfine couplings of a paramagnetic defect, as ESR and ENDOR would see them", "host": "wurtzite GaN", "formula": "GaN", "defect": "Li on a site of Ga next to Sc on a site of Ga", "symbol": "Li_Ga–Sc_Ga", "charge": 0, "spin_S": "1", "method": "Every coupling is calculated by DFT, and not measured, in the plane-wave PAW program VASP 6.6.1 (a patched build), with the tensors as in Szász, Hornos, Marsman and Gali (Phys. Rev. B 88, 075202). Each is under its method's name: the screened hybrid HSE06; DD-PBE0, an unscreened hybrid with a share of 1/ε∞ = 0.184 of exact exchange (with ε∞ from r²SCAN in our DFT code); the meta-GGA r²SCAN; or the GGA PBEsol. With less exact exchange a trapped carrier tends to spread further. The cell has 156 sites, on r²SCAN's lattice from our DFT code, with the Γ point alone, a cutoff of 435 eV and the PAW files Ga_d_GW, Li_sv_GW, N and Sc_sv. The starting structure and the spin came from an earlier search over sites, shapes and spins, in r²SCAN and HSE06 in our DFT code. HSE06 relaxed it at that spin, aiming at forces under 0.05 eV/Å. Each method was then made self-consistent at that one structure and spin, from HSE06's orbitals. To show the one k-point's error, which is probably smaller in the hybrids, PBEsol was also run on a 2×2×2 Monkhorst–Pack mesh. The contact term includes VASP's perturbative term for the core's polarisation at N and Sc, which VASP finds with a GGA's potential in every method. It leaves out the frozen core's polarisation at Ga. No zero-field splitting is given, since this method can't give one for spins on heavier atoms or on separate anions. The calculation is scalar-relativistic, with no spin–orbit coupling, and so has no g shift and no orbital term. It has no vibrations either. Nuclear spins, moments and abundances are from EasySpin's table, after Stone (IAEA INDC(NDS)-0658 and 0650).", "lab_check": "For nuclei other than transition-metal guests' own, the method passed its check against 73 measured couplings of 45 centres: HSE06's median error in a coupling's size was 7%, with 65 within 30%. DD-PBE0's was 7%, r²SCAN's 10% and PBEsol's 19%. HSE06's median error in 16 measured quadrupole couplings' sizes was 8%, and 58 of 71 centres had the point group of their source's model. Signs weren't checked, and many of the measured values were read from abstracts or from others' tables. Another 8 measured centres have no finished calculation.", "known_error": "In tests in HSE06 on a few centres, the largest coupling of the atom with the most spin changed by up to 7% in a cell twice as large (5 centres, in SiC, AlN, Si₃N₄ and HfO₂), by up to 3% with a higher cutoff and finer grids (9 centres), and by under 1% when relaxed further (10). In the first two of those tests, weaker couplings changed by up to 11% and 6%. All of those were at the Γ point. For five more centres in smaller cells of InGaZnO₄, In₂O₃ and ZnO, three of them at a mean-value point, the higher cutoff and finer grids changed none by over 4%. In narrower gaps the spin reaches further, and the errors are larger: for Se⁺ in Si, in PBEsol, 512 sites on a mesh changed the nearest Si's coupling by about 20%, and a weaker one by over a factor of two. Each PAW file was tested on a few small radicals or free ions, against all-electron X2C in PySCF in the same functional, with the coupling's operator by our own code. Each isotope below has VASP's error in a for the worst test with s-like spin, and for the worst with pure p or d spin, whose a comes from polarisation alone, where there was such a test. Those errors are percentages of the all-electron HSE06 value, and a positive one lies on the side away from zero. With p or d spin, much of r²SCAN's and PBEsol's difference from HSE06 in a is this error in the core's treatment, so b and the atoms' spins compare the functionals more fairly. The field gradients weren't tested in that way. Quadrupole couplings of B, Zn, Ga, Ge and In may be somewhat off. Searching 61 defects again, with three times the random moves, found a lower state at 7 of their 183 stable charges (4%).", "definitions": "Couplings are for H = S·A·I, with the state's whole spin S, and include the sign of the isotope's magnetic moment. The isotropic part a is the contact term. The axial part b is half of the dipolar principal value of largest size, so an axial tensor has a + 2b along its axis and a − b across it. At g = 2, 28.0 MHz splits a line by 1 mT. Vzz is the electric field gradient's principal value of largest size, and η is |Vxx − Vyy|/|Vzz|. In the methods other than HSE06, b and Vzz are from the principal values whose axes lie nearest to HSE06's. An atom's spin is the net spin, in electrons, of all the space that is nearer to it than to any other atom, so a vacancy's is shared among its neighbours. The parts by angular momentum are those within its PAW sphere, which misses much of a diffuse orbital and can take in some of a neighbour's. Places are in Å from the defect's middle. They and the axes are in the Cartesian frame of the primitive cell below. A small v is a vacancy.", "notes": ["Another state, with Sz = 0, was relaxed too, and in HSE06 lies 0.06 eV above this one. That one has opposed spins, and so is a mixture of spin states, whose own energies usually lie further apart.", "The quadrupole coupling of Li may be somewhat too large. "], "structure_in_HSE06": {"in_words": "One Sc lies on a 4-fold site of Ga, with 4 N at 2.02 to 2.11 Å. One Li lies on a 4-fold site of Ga, with 4 N at 1.93 to 2.22 Å. Those two atoms are 3.00 Å apart.", "atoms_as_element_x_y_z_spin": ["Sc 0.74 -0.42 1.24 0.01", "Li -0.74 0.42 -1.24 0.06", "N 0.85 -0.49 -1.87 0.04", "N -0.95 0.55 0.68 0.10", "N 2.48 0.53 0.67 0.00", "N 0.78 -2.41 0.67 0.00", "N 0.77 -0.45 3.34 0.00", "N -2.60 -0.55 -1.95 0.76", "N -0.82 2.53 -1.95 0.76"]}, "spin_on_all_atoms_by_element": {"HSE06": {"Ga": -0.04, "Li": 0.06, "N": 1.97, "Sc": 0.01}, "DD-PBE0": {"Ga": -0.03, "Li": 0.06, "N": 1.97, "Sc": 0.01}, "r²SCAN": {"Ga": -0.05, "Li": 0.05, "N": 1.99, "Sc": 0.01}, "PBEsol": {"Ga": 0.0, "Li": 0.04, "N": 1.94, "Sc": 0.02}, "PBEsol on the mesh": {"Ga": 0.01, "Li": 0.04, "N": 1.93, "Sc": 0.02}}, "isotopes": {"⁷Li": {"I": "3/2", "γ/2π_MHz/T": 16.548, "Q_barn": -0.04, "natural_abundance_percent": 92.41, "tests_on_radicals": {"with s-like spin": {"all_electron_a_in_HSE06_MHz": 385, "VASP's_error_percent": {"HSE06": -5, "r²SCAN": -7, "PBEsol": -4}}}}, "⁴⁵Sc": {"I": "7/2", "γ/2π_MHz/T": 10.359, "Q_barn": -0.22, "natural_abundance_percent": 100.0, "tests_on_radicals": {"with pure d spin": {"all_electron_a_in_HSE06_MHz": -230, "VASP's_error_percent": {"HSE06": 3, "r²SCAN": -24, "PBEsol": 4}}, "with s-like spin": {"all_electron_a_in_HSE06_MHz": 1569, "VASP's_error_percent": {"HSE06": -4, "r²SCAN": 1, "PBEsol": -4}}, "VASP's_error_in_b_in_HSE06_percent": 13}}, "⁶⁹Ga": {"I": "3/2", "γ/2π_MHz/T": 10.248, "Q_barn": 0.171, "natural_abundance_percent": 60.108, "tests_on_radicals": {"with s-like spin": {"all_electron_a_in_HSE06_MHz": 1783, "VASP's_error_percent": {"HSE06": -1, "r²SCAN": -3, "PBEsol": 0}}, "with pure p spin": {"all_electron_a_in_HSE06_MHz": -310, "VASP's_error_percent": {"HSE06": 22, "r²SCAN": 31, "PBEsol": 5}}, "VASP's_error_in_b_in_HSE06_percent": -2}}, "¹⁴N": {"I": "1", "γ/2π_MHz/T": 3.078, "Q_barn": 0.02044, "natural_abundance_percent": 99.632, "tests_on_radicals": {"with s-like spin": {"all_electron_a_in_HSE06_MHz": 127, "VASP's_error_percent": {"HSE06": 2, "r²SCAN": 13, "PBEsol": 5}}, "with pure p spin": {"all_electron_a_in_HSE06_MHz": 26.2, "VASP's_error_percent": {"HSE06": 6, "r²SCAN": 67, "PBEsol": 22}}, "VASP's_error_in_b_in_HSE06_percent": 3}}}, "about_the_shells": "No symmetry was imposed on the runs. The approximate point group has those of the crystal's operations that keep the nearby atoms within 0.07 Å (0.2 Å in a flexible network, if its bonds match), and the main spins and their couplings within 15%, in HSE06 or on a mesh if one was run. Spins and tensors are averaged over it, since the supercell and its k-point often have less symmetry than the defect. Where they split like nuclei by more than that, the group found is too low. A shell is the nuclei of one element that lie about as far from the defect's middle and whose principal values match within about 5% of the largest, by symmetry or by chance. Its values are their mean, and its place, neighbours and axis are those of one of them. Only the defect's own atoms, those with the most spin and the most strongly coupled are given, and none that lies nearly as close to the defect's image in the next cell. The values are for one frozen structure, whose spin can be gathered on fewer atoms than ESR finds. A real centre that hops or tunnels between like distortions shows their average, and one on another of the host's sites may differ.", "approximate_point_group": "Cs", "shells": [{"nucleus": "⁷Li", "count": 1, "role": "the defect's own", "place_Å": "-0.74 0.42 -1.24", "from_the_nearest_atom_with_the_most_spin_Å": 2.22, "neighbours": "4 N at 1.93 to 2.22 Å", "spin_on_each_atom": {"HSE06": 0.062, "DD-PBE0": 0.057, "r²SCAN": 0.048, "PBEsol": 0.04, "PBEsol on the mesh": 0.045}, "spin_in_its_sphere_in_HSE06": {"s": -0.001, "p": 0.007}, "isotropic_a_MHz": {"HSE06": -4.39, "DD-PBE0": -6.06, "PBEsol": -5.46, "PBEsol on the mesh": -6.23}, "axial_b_MHz": {"HSE06": -1.59, "DD-PBE0": -1.44, "r²SCAN": -1.27, "PBEsol": -0.79, "PBEsol on the mesh": -0.83}, "principal_values_in_HSE06_MHz": [-7.58, -3.86, -1.74], "axis_of_b_in_HSE06": "-0.52 0.30 0.80", "quadrupole_coupling_eQVzz/h_MHz": {"HSE06": 0.36, "DD-PBE0": 0.34, "r²SCAN": 0.33, "PBEsol": 0.24, "PBEsol on the mesh": 0.25}, "η_in_HSE06": 0.5}, {"nucleus": "⁴⁵Sc", "count": 1, "role": "the defect's own", "place_Å": "0.74 -0.42 1.24", "from_the_nearest_atom_with_the_most_spin_Å": 4.61, "neighbours": "4 N at 2.02 to 2.11 Å", "spin_on_each_atom": {"HSE06": 0.006, "DD-PBE0": 0.008, "r²SCAN": 0.011, "PBEsol": 0.017, "PBEsol on the mesh": 0.017}, "spin_in_its_sphere_in_HSE06": {"p": 0.002, "d": 0.006}, "isotropic_a_MHz": {"HSE06": 1.59, "DD-PBE0": 1.91, "r²SCAN": 2.6, "PBEsol": 0.83, "PBEsol on the mesh": 1.7}, "core's_part_of_a_in_HSE06_MHz": -0.43, "axial_b_MHz": {"HSE06": 1.24, "DD-PBE0": 1.63, "r²SCAN": 1.99, "PBEsol": 2.27, "PBEsol on the mesh": 2.93}, "principal_values_in_HSE06_MHz": [4.08, 0.36, 0.34], "axis_of_b_in_HSE06": "0.86 -0.49 -0.15", "quadrupole_coupling_eQVzz/h_MHz": {"HSE06": -11.2, "DD-PBE0": -10.9, "r²SCAN": -10.8, "PBEsol": -10.2, "PBEsol on the mesh": -9.77}, "η_in_HSE06": 0.92}, {"nucleus": "⁶⁹Ga", "count": 2, "place_Å": "-2.46 3.26 -1.20", "from_the_nearest_atom_with_the_most_spin_Å": 1.94, "neighbours": "4 N at 1.93 to 1.94 Å", "spin_on_each_atom": {"HSE06": -0.007, "DD-PBE0": -0.006, "r²SCAN": -0.007, "PBEsol": -0.001, "PBEsol on the mesh": -0.002}, "spin_in_its_sphere_in_HSE06": {"s": -0.006, "p": -0.01, "d": 0.009}, "isotropic_a_MHz": {"HSE06": -52.2, "DD-PBE0": -49.9, "r²SCAN": -51.9, "PBEsol": -37.4, "PBEsol on the mesh": -37.9}, "axial_b_MHz": {"HSE06": 0.58, "DD-PBE0": 0.76, "r²SCAN": 0.86, "PBEsol": 1.01, "PBEsol on the mesh": 1.06}, "principal_values_in_HSE06_MHz": [-53.1, -52.5, -51.0], "axis_of_b_in_HSE06": "-0.52 0.85 0.06", "quadrupole_coupling_eQVzz/h_MHz": {"HSE06": 13.0, "DD-PBE0": 12.4, "r²SCAN": 11.3, "PBEsol": 9.66, "PBEsol on the mesh": 9.9}, "η_in_HSE06": 0.12}, {"nucleus": "⁶⁹Ga", "count": 2, "place_Å": "0.84 3.24 -1.21", "from_the_nearest_atom_with_the_most_spin_Å": 1.95, "neighbours": "4 N at 1.93 to 1.95 Å", "spin_on_each_atom": {"HSE06": -0.006, "DD-PBE0": -0.005, "r²SCAN": -0.007, "PBEsol": 0.0, "PBEsol on the mesh": -0.001}, "spin_in_its_sphere_in_HSE06": {"s": -0.006, "p": -0.011, "d": 0.009}, "isotropic_a_MHz": {"HSE06": -50.8, "DD-PBE0": -48.7, "r²SCAN": -50.7, "PBEsol": -36.9, "PBEsol on the mesh": -35.7}, "axial_b_MHz": {"HSE06": 0.53, "DD-PBE0": 0.72, "r²SCAN": 0.81, "PBEsol": 1.1, "PBEsol on the mesh": 1.07}, "principal_values_in_HSE06_MHz": [-51.6, -51.1, -49.8], "axis_of_b_in_HSE06": "0.57 0.82 0.00", "quadrupole_coupling_eQVzz/h_MHz": {"HSE06": 13.8, "DD-PBE0": 13.2, "r²SCAN": 11.9, "PBEsol": 10.2, "PBEsol on the mesh": 10.3}, "η_in_HSE06": 0.23}, {"nucleus": "⁶⁹Ga", "count": 2, "place_Å": "-0.81 2.31 -3.89", "from_the_nearest_atom_with_the_most_spin_Å": 1.96, "neighbours": "4 N at 1.93 to 1.96 Å", "spin_on_each_atom": {"HSE06": -0.003, "DD-PBE0": -0.003, "r²SCAN": -0.005, "PBEsol": 0.0, "PBEsol on the mesh": 0.001}, "spin_in_its_sphere_in_HSE06": {"s": -0.005, "p": -0.009, "d": 0.01}, "isotropic_a_MHz": {"HSE06": -48.5, "DD-PBE0": -46.7, "r²SCAN": -49.8, "PBEsol": -35.4, "PBEsol on the mesh": -36.0}, "axial_b_MHz": {"HSE06": 1.45, "DD-PBE0": 1.39, "r²SCAN": 1.09, "PBEsol": 1.07, "PBEsol on the mesh": 1.11}, "principal_values_in_HSE06_MHz": [-50.2, -49.6, -45.6], "axis_of_b_in_HSE06": "0.01 0.62 0.78", "quadrupole_coupling_eQVzz/h_MHz": {"HSE06": 15.0, "DD-PBE0": 14.0, "r²SCAN": 12.2, "PBEsol": 8.88, "PBEsol on the mesh": 9.44}, "η_in_HSE06": 0.16}, {"nucleus": "¹⁴N", "count": 2, "role": "the one with the most spin in HSE06", "place_Å": "-0.82 2.53 -1.95", "neighbours": "3 Ga at 1.94 to 1.96 Å and 1 Li at 2.22 Å", "spin_on_each_atom": {"HSE06": 0.755, "DD-PBE0": 0.71, "r²SCAN": 0.652, "PBEsol": 0.481, "PBEsol on the mesh": 0.507}, "spin_in_its_sphere_in_HSE06": {"s": 0.019, "p": 0.502}, "isotropic_a_MHz": {"HSE06": 13.1, "DD-PBE0": 11.5, "r²SCAN": 22.0, "PBEsol": 6.86, "PBEsol on the mesh": 7.29}, "core's_part_of_a_in_HSE06_MHz": -17.9, "axial_b_MHz": {"HSE06": 17.6, "DD-PBE0": 16.6, "r²SCAN": 15.4, "PBEsol": 10.6, "PBEsol on the mesh": 11.4}, "principal_values_in_HSE06_MHz": [48.2, -4.68, -4.31], "axis_of_b_in_HSE06": "-0.01 0.94 -0.35", "quadrupole_coupling_eQVzz/h_MHz": {"HSE06": 4.24, "DD-PBE0": 3.84, "r²SCAN": 3.22, "PBEsol": 1.48, "PBEsol on the mesh": 1.8}, "η_in_HSE06": 0.02}, {"nucleus": "⁶⁹Ga", "count": 2, "place_Å": "-0.85 2.32 1.34", "from_the_nearest_atom_with_the_most_spin_Å": 3.29, "neighbours": "4 N at 1.89 to 1.97 Å", "spin_on_each_atom": {"HSE06": -0.001, "DD-PBE0": -0.001, "r²SCAN": -0.001, "PBEsol": 0.0, "PBEsol on the mesh": 0.0}, "spin_in_its_sphere_in_HSE06": {"s": -0.001, "p": -0.001, "d": 0.001}, "isotropic_a_MHz": {"HSE06": -8.36, "DD-PBE0": -10.2, "r²SCAN": -13.9, "PBEsol": -13.7, "PBEsol on the mesh": -13.8}, "axial_b_MHz": {"HSE06": 0.37, "DD-PBE0": 0.44, "r²SCAN": 0.45, "PBEsol": 0.59, "PBEsol on the mesh": 0.6}, "principal_values_in_HSE06_MHz": [-8.98, -8.47, -7.62], "axis_of_b_in_HSE06": "-0.11 0.94 0.31", "quadrupole_coupling_eQVzz/h_MHz": {"HSE06": -14.6, "DD-PBE0": -14.0, "r²SCAN": -13.6, "PBEsol": -13.3, "PBEsol on the mesh": -13.0}, "η_in_HSE06": 0.52}, {"nucleus": "¹⁴N", "count": 1, "place_Å": "-0.95 0.55 0.68", "from_the_nearest_atom_with_the_most_spin_Å": 3.29, "neighbours": "2 Ga at 1.89 Å, 1 Li at 1.94 Å and 1 Sc at 2.02 Å", "spin_on_each_atom": {"HSE06": 0.099, "DD-PBE0": 0.121, "r²SCAN": 0.136, "PBEsol": 0.141, "PBEsol on the mesh": 0.161}, "spin_in_its_sphere_in_HSE06": {"s": 0.004, "p": 0.072}, "isotropic_a_MHz": {"HSE06": 3.87, "DD-PBE0": 3.78, "r²SCAN": 5.45, "PBEsol": 2.81, "PBEsol on the mesh": 2.93}, "core's_part_of_a_in_HSE06_MHz": -2.58, "axial_b_MHz": {"HSE06": 2.15, "DD-PBE0": 2.6, "r²SCAN": 2.89, "PBEsol": 2.78, "PBEsol on the mesh": 3.29}, "principal_values_in_HSE06_MHz": [8.16, 2.19, 1.25], "axis_of_b_in_HSE06": "0.46 -0.26 0.85", "quadrupole_coupling_eQVzz/h_MHz": {"HSE06": 1.67, "DD-PBE0": 1.6, "r²SCAN": 1.56, "PBEsol": 1.53, "PBEsol on the mesh": 1.42}, "η_in_HSE06": 0.69}], "agreement_between_methods": {"about": "Each is against HSE06. The overlap is 1 − Σ|s − s′|/Σ(|s| + |s′|) over all atoms, and is 1 where their spins are the same. The counts and the mean are over the shells above that have a principal value of 5 MHz or more in HSE06, and the mean is of the changes' sizes, in the principal value whose axis lies nearest to that of HSE06's largest.", "DD-PBE0": {"overlap_of_the_atoms'_spins": 0.95, "shells_with_the_same_sign_of_a": "7 of 7", "same_strongest_shell": true, "mean_change_in_the_largest_principal_value_percent": 10}, "r²SCAN": {"overlap_of_the_atoms'_spins": 0.89, "shells_with_the_same_sign_of_a": "6 of 6", "same_strongest_shell": true, "mean_change_in_the_largest_principal_value_percent": 19}, "PBEsol": {"overlap_of_the_atoms'_spins": 0.72, "shells_with_the_same_sign_of_a": "7 of 7", "same_strongest_shell": true, "mean_change_in_the_largest_principal_value_percent": 28}}, "host_crystal": {"space_group": "P6_3mc", "primitive_cell_Å": ["3.1839 0.0000 0.0000", "-1.5920 2.7574 0.0000", "0.0000 0.0000 5.1846"], "supercell_matrix": [[3, -1, 1], [-2, -3, 2], [1, -2, -2]], "nearest_image_Å": 12.6}, "run_times": ["a rough start in PBEsol or PBEsol+U, an HSE06 relaxation, and the couplings in HSE06 and then in the three other methods, and in PBEsol on a mesh, in VASP (156 atoms): 9,158 s on 32 vCPUs (AMD EPYC).", "a rough start in PBEsol or PBEsol+U and an HSE06 relaxation of the other state, in VASP (156 atoms): 4,973 s on 32 vCPUs (Intel Xeon)."]}